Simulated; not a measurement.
{"material": "amorphous Si₅₂B₄₈ oxide", "family": "silicate glasses and oxynitrides", "design": {"base": "Si", "second": "B", "second_percent": 48, "third": null, "third_percent": 0, "fourth": null, "fourth_percent": 0, "nitrogen": 0}, "nominal_atomic_percent": {"B": 17.39, "O": 63.77, "Si": 18.84}, "method": "One cell of this glass, which learned potentials quenched from the melt and DFT then relaxed. One cell's values scatter about the glass's. Springs kept the hot anions from pairing. So fast a quench leaves more disorder than a real glass has, and the composition may really crystallise or unmix. VASP then calculated the cells in r²SCAN+rVV10 at one k-point, without spin. A cell counts as relaxed if no force is over 0.15 eV/Å. A learned potential proposes how the ions follow a strain or a field, and directions in which it slides are pinned. That can leave one cell's modulus a fifth too high. The moduli are Voigt's averages, an upper bound. Neighbours are counted within 1.32 times the cation's usual distance to its three nearest anions, and their means are over the cations. The mean bond length averages each kind of bond's median. The formation energy is from the elements' crystals and molecules, whose runs had their own cutoff and k-meshes, with no correction. The electrons' responses are plain r²SCAN's. The spectrum is of independent electrons on a finer mesh, with the empty bands raised by HSE06's shift. Tauc's line is fitted where α is 30,000 to 200,000 per cm, and no gap is given where it ends well below the cells' lowest transitions. The index is at 633 nm, from ε∞ in a finite field, with that spectrum's dispersion.", "check_against_measurements": {"summary": "Against measurements on dense films and bulk glasses of oxides and oxynitrides, this method's mean error, and its root-mean-square error in a change, were: density 1% low and 5% (45 cases); Young's modulus 18% low and 21% (29 cases); index 1% high and 3% (34 cases); dielectric constant κ 3% low and 37% (76 cases); Tauc gap 13% low and 23% (31 cases, and 1 with no value). Over amorphous materials of all sorts, they were 1% high and 2% for 50 bond lengths, and 1% high and 13% for 53 coordination numbers. No formation energy or thermal conductivity was compared.", "properties": {"density": {"bar": "met", "least_change_taken_as_resolved": "12%"}, "Young's modulus": {"bar": "missed, with an error in a change of 21% (23% among films), against a bar of 11% and 64% for predicting no change", "least_change_taken_as_resolved": "26%"}, "refractive index": {"bar": "missed, with an error in a change of 4.1% among films, against a bar of 3.5% and 19% for predicting no change", "least_change_taken_as_resolved": "7%"}, "dielectric constant κ": {"bar": "missed, with an error in a change of 37% (45% among films), against a bar of 15% and 90% for predicting no change", "least_change_taken_as_resolved": "57%"}, "Tauc gap": {"bar": "missed, with an error in a change of 23%, against a bar of 9% and 39% for predicting no change", "least_change_taken_as_resolved": "26%"}, "mean bond length": {"bar": "missed, with an error in a change of 2.7% among films, against a bar of 2% and 22% for predicting no change", "least_change_taken_as_resolved": "4%"}, "mean coordination number": {"bar": "missed, with an error in a change of 13% (15% among films), against a bar of 10% and 69% for predicting no change", "least_change_taken_as_resolved": "17%"}}}, "atoms_in_the_cell": {"B": 18, "O": 65, "Si": 19}, "density_g_per_cm3": 2.012, "youngs_modulus_gpa": 38.707, "mean_coordination": 3.486, "mean_bond_length_angstrom": 1.517, "formation_energy_ev_per_atom": -2.752, "bulk_modulus_gpa": 25.17, "shear_modulus_gpa": 15.561, "failures": [], "structure_from_the_learned_potential": {"cubic_cell_side_angstrom": 11.317, "positions_angstrom": {"B": [[10.335, 9.071, 6.849], [11.046, 7.768, 1.366], [8.234, 10.743, 10.323], [9.955, 8.692, 3.304], [0.761, 9.324, 8.424], [6.766, 8.857, 11.005], [2.25, 4.895, 1.942], [4.842, 8.239, 9.631], [10.193, 4.122, 9.786], [10.638, 11.127, 7.958], [6.355, 9.719, 4.677], [8.466, 8.756, 5.284], [1.722, 1.223, 5.935], [4.109, 0.951, 6.12], [2.804, 9.683, 9.729], [1.431, 5.441, 4.279], [6.767, 3.482, 0.992], [5.574, 4.162, 4.907]], "O": [[8.875, 5.586, 3.53], [4.281, 7.857, 2.455], [9.784, 5.429, 6.013], [3.396, 4.43, 1.363], [7.652, 2.543, 0.589], [1.048, 10.702, 2.149], [2.928, 0.843, 5.423], [4.166, 10.505, 2.362], [0.057, 8.508, 7.562], [7.178, 9.084, 5.576], [0.221, 10.536, 8.793], [11.291, 4.86, 10.12], [2.356, 10.798, 10.333], [4.138, 1.234, 7.461], [8.865, 0.487, 10.95], [0.987, 8.138, 1.788], [4.095, 9.329, 9.982], [6.804, 10.815, 3.961], [10.221, 10.446, 6.836], [9.605, 1.21, 4.663], [6.191, 8.327, 9.874], [7.049, 4.191, 2.127], [2.466, 9.132, 3.802], [7.955, 10.785, 8.978], [7.813, 2.069, 9.19], [6.651, 6.717, 2.676], [4.647, 3.441, 5.239], [0.773, 1.67, 5.101], [3.802, 4.817, 10.048], [2.652, 1.37, 2.682], [9.929, 8.191, 2.028], [1.853, 5.209, 5.55], [9.807, 3.093, 10.595], [7.816, 0.841, 6.722], [9.994, 0.968, 8.27], [6.561, 4.957, 4.596], [7.223, 2.109, 4.542], [9.5, 4.44, 8.631], [10.519, 3.627, 4.198], [8.779, 8.703, 3.959], [5.241, 0.668, 5.471], [0.256, 3.983, 7.212], [11.11, 9.172, 3.879], [5.65, 3.687, 0.243], [5.327, 1.469, 2.834], [9.386, 8.348, 6.22], [1.535, 1.23, 7.302], [3.989, 1.025, 0.49], [7.865, 9.663, 11.04], [2.299, 5.116, 3.286], [5.075, 9.237, 4.531], [1.111, 5.075, 1.218], [5.103, 6.235, 0.545], [6.261, 8.563, 0.917], [9.034, 3.059, 6.454], [2.771, 1.97, 9.618], [4.249, 7.15, 9.071], [2.79, 3.474, 7.423], [2.175, 5.82, 8.058], [1.974, 6.569, 10.521], [0.175, 5.98, 4.014], [10.892, 6.962, 0.285], [1.992, 8.955, 8.886], [11.28, 1.732, 2.626], [1.358, 1.384, 0.433]], "Si": [[8.349, 0.866, 8.235], [8.435, 1.826, 5.594], [10.873, 2.061, 4.146], [9.969, 4.23, 7.098], [6.121, 0.969, 4.165], [0.678, 5.85, 11.176], [4.054, 0.782, 2.1], [1.229, 0.98, 1.992], [2.808, 1.984, 8.02], [8.541, 2.068, 10.658], [10.142, 5.182, 4.444], [4.466, 4.78, 0.207], [5.565, 7.317, 1.643], [1.74, 4.636, 7.049], [2.652, 0.963, 10.866], [7.318, 5.357, 3.186], [3.047, 6.11, 9.38], [4.015, 9.208, 3.307], [1.114, 9.3, 2.931]]}}, "structure_relaxed_by_dft": {"cubic_cell_side_angstrom": 11.342, "positions_angstrom": {"B": [[10.37, 9.099, 6.858], [11.074, 7.78, 1.371], [8.27, 10.762, 10.344], [9.973, 8.711, 3.311], [0.766, 9.344, 8.449], [6.79, 8.868, 11.023], [2.251, 4.887, 1.952], [4.85, 8.248, 9.662], [10.228, 4.124, 9.803], [10.688, 11.166, 7.951], [6.369, 9.754, 4.692], [8.485, 8.784, 5.302], [1.705, 1.22, 5.955], [4.099, 0.943, 6.125], [2.808, 9.7, 9.768], [1.428, 5.455, 4.292], [6.789, 3.49, 0.996], [5.571, 4.172, 4.918]], "O": [[8.888, 5.586, 3.542], [4.298, 7.9, 2.454], [9.803, 5.438, 6.022], [3.399, 4.419, 1.372], [7.67, 2.556, 0.568], [1.062, 10.734, 2.166], [2.908, 0.82, 5.438], [4.165, 10.546, 2.373], [0.057, 8.527, 7.589], [7.197, 9.121, 5.592], [0.233, 10.568, 8.801], [11.322, 4.867, 10.144], [2.367, 10.829, 10.358], [4.132, 1.241, 7.466], [8.889, 0.491, 10.976], [0.99, 8.166, 1.793], [4.096, 9.334, 10.028], [6.82, 10.856, 3.981], [10.284, 10.482, 6.82], [9.61, 1.227, 4.656], [6.201, 8.352, 9.891], [7.083, 4.183, 2.139], [2.472, 9.154, 3.809], [8.015, 10.802, 8.991], [7.842, 2.062, 9.205], [6.648, 6.707, 2.681], [4.63, 3.462, 5.229], [0.751, 1.672, 5.129], [3.808, 4.817, 10.081], [2.658, 1.388, 2.687], [9.953, 8.187, 2.04], [1.844, 5.245, 5.569], [9.837, 3.091, 10.609], [7.846, 0.841, 6.734], [10.032, 0.98, 8.265], [6.571, 4.951, 4.603], [7.227, 2.127, 4.567], [9.536, 4.44, 8.644], [10.559, 3.641, 4.212], [8.798, 8.721, 3.974], [5.229, 0.682, 5.462], [0.262, 3.997, 7.22], [11.133, 9.198, 3.881], [5.66, 3.703, 0.264], [5.344, 1.48, 2.835], [9.407, 8.383, 6.242], [1.528, 1.238, 7.327], [3.992, 1.04, 0.493], [7.884, 9.685, 11.064], [2.293, 5.107, 3.299], [5.088, 9.275, 4.535], [1.115, 5.072, 1.22], [5.079, 6.251, 0.56], [6.293, 8.554, 0.91], [9.065, 3.065, 6.462], [2.778, 1.974, 9.638], [4.256, 7.156, 9.108], [2.787, 3.477, 7.424], [2.188, 5.823, 8.085], [1.986, 6.572, 10.555], [0.17, 5.996, 4.021], [10.929, 6.966, 0.291], [1.991, 8.968, 8.928], [11.312, 1.737, 2.639], [1.361, 1.383, 0.436]], "Si": [[8.387, 0.865, 8.247], [8.45, 1.835, 5.605], [10.893, 2.069, 4.156], [9.997, 4.239, 7.109], [6.132, 0.982, 4.172], [0.686, 5.85, 11.204], [4.062, 0.799, 2.106], [1.235, 0.987, 1.998], [2.808, 1.995, 8.04], [8.571, 2.071, 10.678], [10.164, 5.194, 4.451], [4.467, 4.785, 0.22], [5.572, 7.331, 1.647], [1.746, 4.653, 7.061], [2.656, 0.971, 10.89], [7.33, 5.356, 3.197], [3.056, 6.113, 9.411], [4.022, 9.242, 3.315], [1.12, 9.326, 2.939]]}}, "run_times": ["melt and quench on the learned potential PET-MAD-S 1.6, 6 runs (97 to 102 atoms): 4,270 to 4,907 s each on 4 vCPUs (AMD EPYC).", "r²SCAN+rVV10 relaxation in VASP, 6 runs (97 to 102 atoms): 249 to 910 s each on 16 vCPUs (AMD EPYC, Intel Xeon).", "r²SCAN response to a field in VASP, 4 runs (97 to 102 atoms): 766 to 1,856 s each on 16 vCPUs (AMD EPYC, Intel Xeon).", "r²SCAN response to a field in VASP (again, by damped steps, as the Born charges had missed their sum rule), 2 runs (102 atoms): 1,504 to 1,667 s each on 16 vCPUs (AMD EPYC).", "r²SCAN+rVV10 force constants in VASP, 4 runs (97 to 102 atoms): 583 to 870 s each on 16 vCPUs (AMD EPYC).", "r²SCAN+rVV10 elastic constants in VASP, 6 runs (97 to 102 atoms): 715 to 1,002 s each on 16 vCPUs (AMD EPYC, Intel Xeon).", "HSE06 levels in VASP, 4 runs (97 to 102 atoms): 106 to 145 s each on 16 vCPUs (AMD EPYC, Intel Xeon).", "r²SCAN optical spectrum in VASP, 4 runs (97 to 102 atoms): 381 to 402 s each on 16 vCPUs (AMD EPYC, Intel Xeon)."]}